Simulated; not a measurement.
{"formula": "Cs2ZrSe3", "space_group": "Cmcm", "property": "effective masses", "method": {"name": "r²SCAN+rVV10 without spin–orbit coupling or phonons, as the bare bands' conductivity masses, averaged over each edge's carriers at 300 K", "program": "The DFT code and BoltzTraP2 26.3.1", "known_error": "In our tests against HSE06 with spin–orbit coupling, r²SCAN's mean masses were 8% off for the electrons of 12 semiconductors and 13% off for the holes of nine, which were mostly too light."}, "notes": ["A carrier's mass is the harmonic mean over directions.", "The distance to the next band is the least at one k-point, among the states within 0.1 eV of the edge.", "Coordinates of k are in the reciprocal axes of the conventional cell.", "The remaining notes are on the crystal's structure and ground state.", "The gap in r²SCAN+rVV10 is typically 20 to 30% too narrow, by our tests."], "values": {"electron_mass_mₑ": 0.73, "electron_masses_by_direction_mₑ": {"along c": 0.27, "along a": 3.2, "along b": 8.2}, "electron_density_of_states_mass_mₑ": 1.5, "effective_density_of_conduction_states_at_300_K_per_cm3": 4.6e+19, "conduction_bottom_at": "zone-boundary point k = (1, 0, 0)", "distance_to_the_next_conduction_band_eV": 0.82, "hole_mass_mₑ": 0.6, "hole_masses_by_direction_mₑ": {"along c": 0.22, "along b": 2.8, "along a": 24}, "hole_density_of_states_mass_mₑ": 1.8, "effective_density_of_valence_states_at_300_K_per_cm3": 5.9e+19, "valence_top_at": "zone-boundary point k = (1, 0, 0)", "distance_to_the_next_valence_band_eV": 0.09}, "structure": {"cell": {"a": 13.004, "b": 9.535, "c": 7.125}, "sites": [["Cs", "8g", 0.1539, 0.1642, 0.25], ["Zr", "4c", 0, 0.5821, 0.25], ["Se", "4c", 0, 0.8426, 0.25], ["Se", "8e", 0.3612, 0, 0]], "relaxed_in": "r²SCAN+rVV10", "starting_structure": "a calculated one from the Materials Project"}, "ground_state": {"method": "r²SCAN+rVV10", "program": "dft", "energy_above_hull_meV_per_atom": 0, "magnetic_order": "none"}, "run_times": {"this_property": ["r²SCAN+rVV10 single point with band energies, 6 runs (12 atoms, 24 k-points): from 8 s (bands at 32 k-points) to 21 s (bands at 320 k-points) on 16 vCPUs (AMD EPYC), summing to 98 s.", "BoltzTraP2, band interpolation and Boltzmann transport (12 atoms, 4 bands, 519 irreducible k-points): 12 s on 4 vCPUs (AMD EPYC).", "Together these used 27 vCPU-minutes."]}}